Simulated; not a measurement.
{"formula": "Ra4YIr3O12", "space_group": "R-3m", "property": "Mössbauer parameters", "of": {"nucleus": "193Ir"}, "method": {"name": "r²SCAN", "program": "dft", "known_error": "These runs use the DFT code's usual PAW data, as the ground state did."}, "notes": ["The hyperfine field rests on the calculated magnetic order, leaves out its orbital and dipolar parts, which can be as large, and isn't given as a value. It has hardly been tested at this nucleus, and may be several times off.", "Spin–orbit coupling is left out, which can move the gradients at and beside Ir. In our tests it moved some heavy elements' by next to nothing, and Bi's in Bi₂Se₃ by over half.", "The gradients are those of the magnetic state, whose order, uneven filling of the orbitals or slight distortion can give a site a gradient or an asymmetry that the structure's symmetry forbids.", "The gradient at Ir depends on how its open d shell is filled, which spin–orbit coupling, left out here, can change. In our tests on four salts of Fe with nearly degenerate d orbitals, the splittings were mostly 1.6 to 3 times too large.", "The remaining notes are on the crystal's structure and ground state.", "Nearly all the compounds of Ra from which the hull is built are copies of like elements' compounds, so a missing competing phase is likelier than usual.", "Without a U, r²SCAN can turn an insulating oxide or halide with moments into a metal.", "The magnetic orders were compared without spin–orbit coupling, which is strong on Ir, and can change which is lowest.", "r²SCAN can give a metal moments that are too large, or that the real one lacks, and can choose the wrong order."], "values": {"sites": {"Ir1": {"isomer_shift_mm_per_s": -0.81, "quadrupole_splitting_mm_per_s": 4.4, "Vzz_1e21_V_per_m2": 28.6, "asymmetry": 0, "Vzz_axis": "along c", "contact_hyperfine_field_T": null}, "Ir2": {"isomer_shift_mm_per_s": -0.52, "quadrupole_splitting_mm_per_s": 1.65, "Vzz_1e21_V_per_m2": 10.7, "asymmetry": 0, "Vzz_axis": "along c", "contact_hyperfine_field_T": null}}, "mean_isomer_shift_mm_per_s": -0.62}, "structure": {"cell": {"a": 5.977, "c": 29.423}, "sites": [["Ra", "6c", 0, 0, 0.1286], ["Ra", "6c", 0, 0, 0.287], ["Y", "3a", 0, 0, 0], ["Ir", "3b", 0, 0, 0.5], ["Ir", "6c", 0, 0, 0.4137], ["O", "18h", 0.1538, 0.8462, 0.4574], ["O", "18h", 0.1568, 0.8432, 0.6237]], "relaxed_in": "r²SCAN", "starting_structure": "a guess, made by putting other elements into another crystal's structure, with its cell estimated from like compounds, by learned potentials and a fit to DFT's volumes"}, "ground_state": {"method": "r²SCAN", "program": "dft", "energy_above_hull_meV_per_atom": 0, "magnetic_order": "antiferromagnetic"}, "notes_on_the_results": {"notes": ["The parameters are for atoms at rest. Velocities are for the γ ray of 73 keV. The splitting has the sign of eQVzz, for the ground level's tabulated quadrupole moment Q of +751 mb (Stone, IAEA, INDC(NDS)-0833, 2021). A site's number counts its element's sites in the structure's order.", "At Ir1 the calculation gives a contact hyperfine field of zero.", "At Ir2 the calculation gives a contact hyperfine field of size 28.9 T.", "By Löwdin's projections in the DFT code, Ir1's d orbitals hold 7.09 electrons, and dxy + dx²−y² − (dxz + dyz)/2 − dz² is +0.46, with z along the axis of Vzz; Ir2's d orbitals hold 6.94 electrons, and dxy + dx²−y² − (dxz + dyz)/2 − dz² is +0.15, with z along the axis of Vzz. These counts move charge from anions to cations, so they compare only between sites with like neighbours, and to about 0.03 electron. A positive imbalance makes Vzz more positive, but uneven p orbitals, which aren't counted, often outweigh it.", "The isomer shift is against Ir metal, from the density at the nucleus by a straight line that is fitted to the measured shifts of 7 sites. So few sites make the known error itself unsure, and five of them are complex ions, which we calculated in salts of our own choice.", "The remaining notes are on the crystal's structure and ground state.", "The crystal's relaxation began in space group C2/m with 20 atoms in the primitive cell, and ended within 0.03 Å of the higher symmetry of space group R-3m.", "We don't give the band gap with spin–orbit coupling, which is in doubt."]}, "run_times": {"this_property": ["r²SCAN single point with electric field gradients (40 atoms, 200 k-points, spin-polarised): 8.8 min on 16 vCPUs (Intel Xeon).", "r²SCAN single point with electric field gradients on a coarser k-mesh as a check (40 atoms, 98 k-points, spin-polarised): 1.9 min on 16 vCPUs (Intel Xeon).", "r²SCAN single point (40 atoms, 200 k-points, spin-polarised): 4.6 min on 16 vCPUs (Intel Xeon).", "Together these used 4.1 vCPU-hours."]}}